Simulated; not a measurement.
{"formula": "La", "space_group": "P6_3/mmc", "property": "dilute substitutional solute", "of": {"solute": "Ti"}, "method": {"name": "r²SCAN supercell, relaxed in a fixed cell and corrected for its strain", "program": "dft", "known_error": "In pure non-magnetic metals, plain r²SCAN missed 22 measured heats of solution by 0.13 eV on average and up to 0.5, 32 changes of volume by 0.6 Å³ and up to 3.8, with transition metals' the worst, and 18 bindings with a vacancy by 0.07 eV and up to 0.2, and all three heats at saturation were 0.3 to 0.7 eV too high."}, "notes": ["Those differ slightly, which adds to the error of any difference between the runs, and can by itself fail a check.", "One atom of Ti took the place of one of La in a supercell of 48 atoms that repeats every 12.0 Å, and the atoms were relaxed in the fixed cell. Each of two unlike sites was calculated.", "An element's sites are numbered in the order in which the structure lists them."], "structure": {"cell": {"a": 3.782, "c": 12.036}, "sites": [["La", "2a", 0, 0, 0], ["La", "2c", "1/3", "2/3", 0.25]], "relaxed_in": "r²SCAN", "starting_structure": "a measured one from the Crystallography Open Database"}, "values": {"heat_of_solution_from_its_element_eV": null, "heat_of_solution_at_saturation_eV": null, "change_of_volume_Å3_per_solute_atom": null, "strongest_binding_with_a_neighbouring_vacancy_eV": null}, "ground_state": {"method": "r²SCAN", "program": "dft", "energy_above_hull_meV_per_atom": 0, "magnetic_order": "none"}, "notes_on_the_results": {"notes": ["With the Ti on La2, a check fails. The crystal itself has a lower form, into which the defect lets it relax. With the atom put back, the supercell of 48 atoms relaxes to 5 meV per atom under the crystal, or 0.24 eV in all. There La has moved furthest, by 0.30 Å, and to within 0.1 Å the space group is P6_3/m. In a metal, so small a gain may come from the sampling of k-points. With a lone vacancy of La1, a check fails. One La lies 9.7 Å away, about as far as the supercell reaches, yet its bond to one La, which is 8.9 Å from the defect, goes from 3.78 to 3.51 Å. So the distortion may be that of the defect and its copies together, and a lone one's may differ. The crystal itself has a lower form, into which the defect lets it relax. With the atom put back, the supercell of 48 atoms relaxes to 5 meV per atom under the crystal, or 0.24 eV in all. There La has moved furthest, by 0.30 Å, and to within 0.1 Å the space group is P6_3/m. In a metal, so small a gain may come from the sampling of k-points. So the numbers below are only as calculated, and none counts as a value.", "Its heat of solution on La2 is −0.02 eV, counted from ω-Ti (space group P6/mmm, lower in r²SCAN than its usual form). The heat would be 0.04 eV on La1. None of the compounds of Ti that were calculated would form first, so the heat at saturation is the same. With little or no cost even then, it may dissolve far beyond the dilute limit, or form a compound that isn't listed.", "With the Ti on La2, relaxing moves the nearest atoms: 12 La by 0.12 Å inwards on average. The Ti ends 0.08 Å off the site, and as nearest neighbours has 12 La at 3.50 to 3.70 Å. By the cell's stress and the host's bulk modulus, each atom of Ti would swell the crystal by 41.8 Å³, or 112% of a mean atom's volume. For the fixed cell's strain, 0.05 eV has been taken off its energy there. For a large misfit, larger cells changed the heats by up to 0.2 eV in our three tests, and may change them by more. The solute is set against the supercell relaxed without it, which lies 0.24 eV under the undistorted crystal. The Ti has a moment of 1.84 μB. A real solute's may fluctuate or be screened, which this calculation can't show, and its size and heat depend on it. The cell has a net moment of 1.41 μB, along the solute's. The host's largest moments, up to 0.14 μB, are on 3 La at 6.4 Å, 3 La at 7.4 Å and 2 La at 7.6 Å from the solute's site.", "On La1 the Ti would change the volume by +16.4 Å³, has a moment of 1.75 μB, and has 12 La at 3.52 to 3.83 Å.", "Its binding energy with a vacancy of La1 at 3.72 Å is −0.09 eV, so they repel. There the Ti, which is on La2, moves 0.33 Å away from the empty site. With other neighbours it is −0.10 eV for La2 at 3.78 Å. Each is counted from the solute and the vacancy in cells of their own, with every cell corrected for its strain. A lone vacancy takes 1.43 eV on La2 and 1.52 eV on La1. Each cell is also set against the host as that relaxes once the cell's defects are undone. Against the undistorted host, the binding of −0.09 eV would be −0.32 eV. The binding of −0.09 eV is counted from cells with net moments of 1.4 μB for the pair, 0.0 for the lone vacancy and 1.4 for the lone Ti, which the real crystal may lack. No binding was calculated with the Ti on La1, where its heat is within 0.1 eV of the lowest.", "No site between the atoms was calculated. Each cell was relaxed again after the Ti, or a lone vacancy's neighbour, had been pushed 0.3 Å off its place, so that no symmetry could hold it. That lowered the cell's energy by 0.92 eV for the lone Ti on La2, 1.01 eV for the lone Ti on La1, 0.14 eV for the pair with a vacancy of La1 at 3.72 Å, 0.24 eV for the lone vacancy of La1, 0.77 eV for the pair with a vacancy of La2 at 3.78 Å and 0.34 eV for the lone vacancy of La2, and the results above are for those forms. A lower form may still have been missed. Zero-point motion and the entropy of vibrations are left out."]}, "run_times": {"this_property": ["Choice of a supercell: 3 s on 16 vCPUs (Intel Xeon).", "r²SCAN single point, 3 runs (4 atoms, 1,500 k-points): 8 to 15 s each on 4 vCPUs (AMD EPYC), summing to 37 s.", "r²SCAN single point, 2 runs (47 atoms, 5×5×5 k-mesh): 2.0 to 3.0 min each on 16 vCPUs (AMD EPYC).", "r²SCAN relaxation in a fixed cell, 21 runs (12 k-points): from 36 s (48 atoms, 4 steps) to 26 min (47 atoms, spin-polarised, 13 steps) on 16 vCPUs (AMD EPYC), summing to 2.6 h.", "r²SCAN single point, 11 runs: from 83 s (48 atoms, 12 k-points, spin-polarised) to 22 min (48 atoms, 5×5×5 k-mesh, spin-polarised) on 16 vCPUs (AMD EPYC), summing to 1.7 h.", "r²SCAN single point, 6 runs (5×5×5 k-mesh, spin-polarised): from 21 min (47 atoms) to 49 min (48 atoms) on 32 vCPUs (AMD EPYC), summing to 3.4 h.", "r²SCAN single point, 9 runs (5×5×5 k-mesh): from 48 min (48 atoms) to 69 min (47 atoms) on 16 vCPUs (AMD EPYC), summing to 8.3 h.", "r²SCAN relaxation in a fixed cell, 8 runs (12 k-points): from 34 s (48 atoms, 3 steps) to 6.5 min (47 atoms, 12 steps) on 16 vCPUs (AMD EPYC), summing to 26 min.", "Together these used 319 vCPU-hours.", "Its runs, timed or not, include those on the perfect crystal, but not any shared ones behind its elements' energies and its competing phases."]}}